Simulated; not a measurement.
{"formula": "GdY3Ni4", "space_group": "Pm", "property": "electric field gradients and quadrupole couplings", "method": {"name": "r²SCAN", "program": "our DFT code", "known_error": "In our tests on 74 crystals, none a known magnet or with a U, 83 quadrupole couplings lay typically 10% from the measured ones, but small ones can be far off, and in four salts with nearly degenerate d orbitals Fe's Mössbauer splittings were mostly 1.6 to 3 times too large."}, "notes": ["The gradients are for atoms at rest. Vzz is the tensor's principal value of largest size. A coupling is the size of eQVzz/h, for the isotope's tabulated quadrupole moment Q (Stone, IAEA, INDC(NDS)-0833, 2021). A site's number counts its element's sites in the structure's order.", "Spin–orbit coupling is left out, which can move the gradients at and beside Gd. In our tests it moved some heavy elements' by next to nothing, and Bi's in Bi₂Se₃ by over half.", "The gradient at Ni1, Ni2, Ni3 and Ni4 is less sure than the known error says. In our repeats of gradients over 0.3 × 10²¹ V/m² that passed our other checks, our DFT code's and VASP's sizes differed by over a quarter at 17 of 48 sites of Ni and 12 of 44 of Ir, against 4% of all others.", "The gradient at Gd is less sure than the known error says: in our tests on three metals, Gd's was 0.4 to 1.6 times the measured one.", "The gradients are those of the magnetic state, whose order, uneven filling of the orbitals or slight distortion can give a site a gradient or an asymmetry that the structure's symmetry forbids. Where it makes a site's atoms differ, the largest is given. An NQR line leaves out the hyperfine field of that order, which would split it.", "The remaining notes are on the crystal's structure and ground state.", "r²SCAN can choose the wrong magnetic order in a metal."], "caution": "Some of these results are doubtful; see the notes after them.", "values": {"sites": {"Gd": {"Vzz_1e21_V_per_m2": -9.3, "asymmetry": 0.54, "Vzz_axis": "towards a neighbouring Ni", "isotope": "155Gd", "quadrupole_coupling_size_MHz": 286, "highest_NQR_line_MHz": 150}, "Y1": {"Vzz_1e21_V_per_m2": -4.96, "asymmetry": 0.64}, "Y2": {"Vzz_1e21_V_per_m2": -5.19, "asymmetry": 0.65}, "Y3": {"Vzz_1e21_V_per_m2": -4.97, "asymmetry": 0.61}, "Ni1": {"Vzz_1e21_V_per_m2": 2.91, "asymmetry": 0.85, "isotope": "61Ni", "quadrupole_coupling_size_MHz": 11.4, "highest_NQR_line_MHz": 6.35}, "Ni2": {"Vzz_1e21_V_per_m2": 2.96, "asymmetry": 0.76, "isotope": "61Ni", "quadrupole_coupling_size_MHz": 11.6, "highest_NQR_line_MHz": 6.32}, "Ni3": {"Vzz_1e21_V_per_m2": 3.37, "asymmetry": 0.45, "isotope": "61Ni", "quadrupole_coupling_size_MHz": 13.2, "highest_NQR_line_MHz": 6.82}, "Ni4": {"Vzz_1e21_V_per_m2": 3.11, "asymmetry": 0.63, "isotope": "61Ni", "quadrupole_coupling_size_MHz": 12.2, "highest_NQR_line_MHz": 6.48}}}, "structure": {"cell": {"a": 5.481, "b": 4.101, "c": 7.167, "beta": 90.11}, "sites": [["Gd", "1a", 0, 0, 0], ["Y", "1a", 0.2362, 0, 0.4994], ["Y", "1b", 0.5, 0.5, 0.8594], ["Y", "1b", 0.7355, 0.5, 0.3611], ["Ni", "1a", 0.4868, 0, 0.1445], ["Ni", "1a", 0.7487, 0, 0.6442], ["Ni", "1b", 0.2498, 0.5, 0.2154], ["Ni", "1b", 0.9869, 0.5, 0.7146]], "relaxed_in": "r²SCAN", "starting_structure": "a calculated one from the Open Quantum Materials Database"}, "ground_state": {"method": "r²SCAN", "program": "our DFT code", "energy_above_hull_meV_per_atom": 3, "magnetic_order": "ferromagnetic", "kind_of_order_is_decided_in_this_method": false}, "notes_on_the_results": {"notes": ["At Y1, Y2, Y3, Ni1, Ni2, Ni3 and Ni4, a coarser mesh of k-points may change the gradient by up to a quarter, or by 0.04 × 10²¹ V/m² where it is small.", "Where the asymmetry is near 1, Vzz's sign and axis say little.", "The remaining notes are on the crystal's structure and ground state.", "The magnetic order is undecided, since the lowest states are too close to rank with confidence."]}, "run_times": {"this_property": ["Our DFT code, r²SCAN single point with electric field gradients, 2 runs (8 atoms, spin-polarised): 3.5 min (1,120 k-points) and 6.2 min (2,464 k-points) on 16 vCPUs (Intel Xeon)."]}}